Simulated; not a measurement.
{"formula": "CuInSeS", "space_group": "Cc", "property": "point defect", "of": {"defect": "N on Se's site"}, "method": {"name": "r²SCAN supercell at one k-point, searched from several starting structures in PBEsol, corrected for its size, and set against HSE06's band edges", "program": "VASP 6.6.1, with our DFT code for the band edges and the permittivity, and pydefect 0.10.1 for the correction", "known_error": "Twenty-four acceptors' levels were 0.26 eV from measured ones on average, and mostly too deep; formation energies were 0.5 eV off for Schottky and Frenkel pairs, nearly all in halides, and a like calculation of neutral oxygen vacancies was 0.8 eV off."}, "notes": ["Charges from +1 to −1 were calculated, in a supercell of 48 atoms whose images lie 10.6 Å apart. There, at one mean-value k-point, away from Γ, VASP relaxed eight defect structures with PBEsol, and then, with r²SCAN, the best at each charge that the defect held. A relaxation stops, often at its first step in the second functional, once it is predicted to gain under 4 meV more in the first or 8 meV in the second, and that gain is counted. One that runs out of steps may have up to 50 meV left. The size correction (after Kumagai and Oba) uses a static permittivity of 11.5 to 12.0 by axis, from our DFT code's perturbation theory with r²SCAN. That functional gives this crystal a direct gap of only 0.25 eV, so the permittivity is a rough one, from a coarse k-mesh that avoids the points of high symmetry.", "N₂ is taken as no richer than at 1000 K and 1 bar, and all else is at 0 K.", "Only the nearest neighbours are listed, so longer bonds may be left out.", "The remaining notes are on the crystal's structure and ground state.", "r²SCAN puts Cu's and Ag's filled d levels too high, so such a compound's gap is typically 0.6 to 1.1 eV too narrow, and can close."], "structure": {"cell": {"a": 8.006, "b": 8.007, "c": 6.958, "beta": 125.06}, "sites": [["Cu", "4a", 0, 0.1088, 0], ["In", "4a", 0.0193, 0.3709, 0.4992], ["Se", "4a", 0.3713, 0.1419, 0.2489], ["S", "4a", 0.401, 0.3873, 0.7497]], "relaxed_in": "r²SCAN", "starting_structure": "a calculated one from the Open Quantum Materials Database"}, "values": {"host_band_gap_eV": 1.0, "stable_charges": [0, -1], "transition_levels": [{"charges": "0/-1", "above_valence_band_eV": 0.05, "below_conduction_band_eV": 0.95, "kind": "shallow acceptor"}], "formation_energy_with_fermi_level_at_valence_band_top_eV": {"0": 3.29, "-1": 3.34}, "formation_energy_with_fermi_level_in_mid_gap_eV": 2.84, "growth_for_these_energies": {"favours_the_defect": "most", "chemical_potentials_from_elements_at_0_K_eV": {"N": -1.03, "Se": -0.87}, "in_equilibrium_with": ["elemental Cu", "N₂ gas at 1000 K and 1 bar", "solid CuInSe₂ from the Materials Project", "solid InSe from the Materials Project"]}}, "ground_state": {"method": "r²SCAN", "program": "our DFT code", "energy_above_hull_meV_per_atom": 2, "magnetic_order": "none"}, "notes_on_the_results": {"notes": ["Aligned by the mean electrostatic potential, HSE06's valence-band top lies 0.63 eV below r²SCAN's, and its conduction-band bottom 0.11 eV above r²SCAN's, whose gap is 0.26 eV with the supercell's settings. Unless it is said below, a deep level stays put while those edges move, so its depth changes by that edge's shift.", "The level (0/−1) is shallow: no deeper state of its hole was found by a search that began in PBEsol, and a hydrogen-like model with a calculated band mass of 0.51 free-electron masses binds it by roughly 0.05 eV.", "At a charge of −1, it has 2 Cu at 1.96 Å and 2 In at 2.13 Å, where Se had 2 Cu at 2.45 Å and 2 In at 2.60 Å.", "These energies put the crystal 2 meV per atom above its competing phases of other formulas, which is within the functional's error, so it is taken as level with them, which narrows the chemical potentials' range or fixes them."]}, "run_times": {"this_property": ["Our DFT code, r²SCAN single point (8 atoms, 60 k-points): 11 s on 4 vCPUs (AMD EPYC).", "Our DFT code, HSE06 single point with band energies (8 atoms, 75 k-points, bands at 1 k-point): 77 s on 16 vCPUs (AMD EPYC).", "Our DFT code, r²SCAN single point with band energies (8 atoms, 5×5×5 k-mesh, bands at 4 k-points): 16 s on 4 vCPUs (AMD EPYC).", "Our DFT code, r²SCAN DFPT permittivity and Born charges with their ground state (8 atoms, 48 k-points): 2.9 min on 16 vCPUs (AMD EPYC).", "Our DFT code, r²SCAN DFPT Γ-point phonons with their ground state (8 atoms, 48 k-points): 13 min on 16 vCPUs (AMD EPYC).", "pydefect, finite-size charge corrections, 7 runs: 2 to 3 s each on 4 vCPUs, summing to 15 s.", "Its runs, timed or not, include those on the perfect crystal, and any on an element, but not those behind its hull of competing phases."]}}